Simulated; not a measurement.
{"formula": "Na4HoNp3N8", "space_group": "C2/m", "property": "relaxed structure and formation energy", "method": {"name": "r²SCAN", "program": "Our DFT code, and our DFT code for spin–orbit coupling", "known_error": "On compounds of Pa to Cm in our tests, with or without rVV10, it missed over 50 measured formation enthalpies by 0.07 to 0.08 eV per atom and 147 volumes by 2.2% on average."}, "notes": ["A learned potential took the relaxation's first steps, and DFT finished it. No distortion of lower symmetry was looked for, except any that an order of spins or orbitals brings, so the crystal may be unstable against one.", "The values with spin–orbit coupling rest on a further run, with no atom moved and the spins started along c. All the others leave it out. With Pa to Cm we haven't tested the coupling's effect on the formation energy against measurement, and it can differ much between functionals and between programs.", "The hull is built from a list of measured and predicted phases of these elements, in the same method. Most of those were relaxed by a learned potential and then loosely by DFT, which in a few left the potential's cell as it was.", "A label such as Na1 counts that element's sites, in the structure's order.", "Our list of phases has no other structure of this formula, so none was compared.", "Ho is calculated as trivalent, with its 4f electrons held in the core, so their moment and levels are left out. Its PAW file is pslibrary's, regenerated with an added f projector that was set by agreement with VASP.", "A partly filled 5f shell has several states in r²SCAN, and a calculation can end in one that is up to 0.1 eV per atom above the lowest, with another gap and another ranking of the magnetic orders. In our tests, r²SCAN's volumes for metals with moments on uranium, plutonium or americium ran from 6% too small to 15% too large. An order of the 5f electrons can distort a crystal far more here than it really does: in our tests it strained a cubic one by 3.5%.", "The moments on neptunium are the spins alone, without the orbital moment, which opposes the spin and is usually as large or larger. The real moments on neptunium, and their order, may be quite different, and in many such metals they vanish.", "Neptunium has no stable isotope, so this crystal is radioactive.", "Its two gaps alone don't show whether spin–orbit coupling has inverted the bands.", "r²SCAN can give a metal moments that are too large, or that the real one lacks, and can choose the wrong order."], "caution": "Some of these results are doubtful; see the notes after them.", "values": {"formation_energy_eV_per_atom": -1.141, "energy_above_hull_meV_per_atom": 0, "band_gap_eV": 0.0, "states_at_fermi_level_per_eV_per_atom": 0.04, "unenhanced_sommerfeld_coefficient_mJ_per_K2_per_mol_of_atoms": 0.1, "density_g_per_cm3": 7.74, "volume_Å3_per_atom": 14.49, "magnetic_order_without_4f_moments": "ferrimagnetic", "kind_of_order_is_decided_in_this_method": false, "net_moment_without_4f_moments_μB_per_formula_unit": 2.0, "formation_energy_with_spin_orbit_eV_per_atom": -1.182, "band_gap_with_spin_orbit_eV": 0.06, "dimensions_of_bonding": 3, "is_polar": false, "nearest_neighbours_Å": {"Np–N": 2.1, "Ho–N": 2.34, "Na–N": 2.53}, "neighbours": {"Na1": "6 N at 2.72 Å [NaN₆ octahedron, angles 81 to 99°]", "Na2": "6 N (2 at 2.53 and 4 at 2.59 Å) [NaN₆ octahedron, angles 77 to 103°]", "Na3": "6 N (2 at 2.61, 2 at 2.70 and 2 at 2.74 Å) [NaN₆ octahedron, angles 78 to 102°]", "Ho": "6 N (2 at 2.34 and 4 at 2.38 Å), 6 Na (4 at 3.43 and 2 at 3.47 Å) and 6 Np (4 at 3.44 and 2 at 3.48 Å) [HoN₆ octahedron, angles 77 to 103°]", "Np1": "6 N (2 at 2.10 and 4 at 2.23 Å), 6 Na (4 at 3.43 and 2 at 3.47 Å), 4 Np at 3.44 Å and 2 Ho at 3.48 Å [NpN₆ octahedron, angles 79 to 101°]", "Np2": "6 N (2 at 2.13, 2 at 2.20 and 2 at 2.35 Å), 6 Na (4 at 3.43 and 2 at 3.47 Å), 4 Np (2 at 3.44 and 2 at 3.48 Å) and 2 Ho at 3.44 Å [NpN₆ octahedron, angles 76 to 104°]", "N1 and N3": "2 Np at 2.13 to 2.23 Å, 1 Ho at 2.34 to 2.38 Å and 3 Na at 2.53 to 2.74 Å", "N2": "3 Np (1 at 2.10 and 2 at 2.35 Å) and 3 Na (2 at 2.61 and 1 at 2.72 Å)"}, "shortest_distances_of_other_pairs_Å": {"Na–Na": 3.44}, "lowest_mixture_of_other_formulas": null, "energy_above_that_mixture_meV_per_atom": null}, "structure": {"cell": {"a": 11.824, "b": 6.955, "c": 6.931, "beta": 125.59}, "sites": [["Na", "2a", 0, 0, 0], ["Na", "2b", 0, 0.5, 0], ["Na", "4f", 0.25, 0.25, 0.5], ["Ho", "2c", 0, 0, 0.5], ["Np", "2d", 0, 0.5, 0.5], ["Np", "4e", 0.25, 0.25, 0], ["N", "4i", 0.2398, 0, 0.7959], ["N", "4i", 0.2821, 0, 0.255], ["N", "8j", 0.0299, 0.2643, 0.7438]], "relaxed_in": "r²SCAN", "before_relaxation": {"source": "a calculated one from the Alexandria database", "space_group": "R-3m", "cell": {"a": 6.926, "c": 16.984}, "sites": [["Na", "3a", 0, 0, 0], ["Na", "9e", 0.5, 0, 0], ["Ho", "3b", 0, 0, 0.5], ["Np", "9d", 0.5, 0, 0.5], ["N", "6c", 0, 0, 0.2283], ["N", "18h", 0.1547, 0.8453, 0.1058]]}}, "notes_on_the_results": {"notes": ["The states at the Fermi level are averaged over about 0.1 eV. Its bands overlap so little that this average may be what gives it most of them, so they and the Sommerfeld coefficient are only rough.", "The crystal's relaxation began in space group R-3m with 16 atoms in the primitive cell, and didn't keep that symmetry.", "Through their 6 N, Na1 and Na3 each share edges with 6 Na, 2 Ho and 4 Np, and corners with 6 Np. Through its 6 N, Na2 shares edges with 6 Na and 6 Np, and corners with 6 Ho. Through its 6 N, Ho shares edges with 6 Na and 6 Np, and corners with 6 Na. Through its 6 N, each Np shares edges with 6 Na, 2 Ho and 4 Np, and corners with 6 Na.", "The formation energy is relative to bcc Na, hcp Ho (with weak ferromagnetic 5d moments in r²SCAN; another order or stacking of that metal may lie slightly lower), α-Np and N₂ molecules.", "Formation energies here have false steps from one lanthanide to the next. The energy above the hull mostly cancels these steps. These calculations overstate the lanthanides' contraction.", "The magnetic order is undecided, since the lowest states are too close to rank with confidence.", "Any gap is under 0.05 eV, as the valence and conduction bands touch or nearly do. DFT can miss strong correlation in the 5f bands of neptunium, so the real states at the Fermi level may be quite different.", "The earlier builds can't add it with PAW files that hold 4f electrons in the core. The runs started from the ground state's moments, but not from its filling of the f orbitals, and may have ended in another. The run with the coupling has a gap of 0.06 eV, and the ground state has none without it, where one under 0.05 eV counts as none. The run with the coupling was started afresh, and also from the state without it. The starts ended within 0.1 meV per atom of each other, and the first is given. The spins' common axis was held where it started, and another may be lower in energy.", "Its bands, in r²SCAN, touch or overlap only slightly, and that functional can close a real gap."]}, "run_times": {"relaxation_and_ground_state": ["The learned potential PET-OMat, first guess at the structure, which DFT may not use (16 atoms): 13 s on 4 vCPUs (Intel Xeon).", "Our DFT code, r²SCAN single point, 2 runs (16 atoms): 33 s (50 k-points, spin-polarised) and 35 s (6×6×6 k-mesh, light settings) on 4 vCPUs (Intel Xeon).", "Our DFT code, r²SCAN single point, 19 runs (spin-polarised): from 31 s (32 atoms, 108 k-points, light settings) to 23 min (32 atoms, 512 k-points) on 16 vCPUs (Intel Xeon), summing to 82 min.", "Our DFT code, r²SCAN relaxation, 7 runs (spin-polarised): from 2.7 min (16 atoms, 6×6×6 k-mesh, 6 steps) to 30 min (32 atoms, 50 k-points, 16 steps) on 16 vCPUs (Intel Xeon), summing to 67 min.", "Our DFT code, r²SCAN single point with band energies, 5 runs (16 atoms, 1,024 k-points, spin-polarised): from 3.4 min (bands at 38 k-points) to 4.9 min (bands at 30 k-points) on 16 vCPUs (Intel Xeon), summing to 22 min.", "Our DFT code, r²SCAN single point with band energies (16 atoms, 75 k-points, bands at 17 k-points, with the density of states on a finer mesh, spin-polarised): 6.5 min on 4 vCPUs (Intel Xeon).", "Our DFT code, r²SCAN+SOC single point with band energies, 2 runs (16 atoms, 75 k-points, bands at 17 k-points, with a search for the band edges over many further k-points, with the density of states on a finer mesh): 42 min and 71 min (after an SCF without the coupling) on 4 vCPUs (Intel Xeon).", "Together these used 53 vCPU-hours."]}}